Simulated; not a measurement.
{"formula": "Bi3Te4", "space_group": "R-3m", "property": "relaxed structure and formation energy", "method": {"name": "r²SCAN+rVV10", "program": "dft", "known_error": "On layered crystals in our tests, it missed measured formation enthalpies by 0.08 eV per atom and volumes by 1.9% on average. Its competing phases and elements may have used one too. Put on one zero, their energies agreed within 0.13 meV per atom in nine of ten, but about one magnetic run in fifty ended in another state."}, "notes": ["The values with spin–orbit coupling rest on a further run, with no atom moved. All the others leave it out. In our tests on four compounds of Pb, formation energies lay 0.12 eV per atom below measured enthalpies on average without the coupling, and 0.03 below with it.", "The hull is built from a list of measured and predicted phases of these elements, in the same method. Most of those were relaxed by a learned potential and then loosely by DFT, which in a few left the potential's cell as it was.", "Without spin–orbit coupling, which lowers free atoms of Tl, Pb, Bi and Po, the cohesive energy is too high.", "The states at the Fermi level are averaged over about 0.1 eV.", "A label such as Bi1 counts that element's sites, in the structure's order.", "The formation energy is relative to rhombohedral Bi and trigonal Te.", "Our list of phases has no other structure of this formula, so none was compared."], "caution": "Some of these results are doubtful; see the notes after them.", "structure": {"cell": {"a": 4.591, "c": 39.666}, "sites": [["Bi", "3a", 0, 0, 0], ["Bi", "6c", 0, 0, 0.4276], ["Te", "6c", 0, 0, 0.1332], ["Te", "6c", 0, 0, 0.2895]], "relaxed_in": "r²SCAN+rVV10", "before_relaxation": {"source": "a calculated one from the Alexandria database", "space_group": "R-3m", "cell": {"a": 4.61, "c": 40.651}, "sites": [["Bi", "3a", 0, 0, 0], ["Bi", "6c", 0, 0, 0.4278], ["Te", "6c", 0, 0, 0.1331], ["Te", "6c", 0, 0, 0.2896]]}}, "values": {"formation_energy_eV_per_atom": -0.188, "energy_above_hull_meV_per_atom": 68, "cohesive_energy_eV_per_atom": 2.71, "band_gap_eV": 0.0, "states_at_fermi_level_per_eV_per_atom": 0.47, "unenhanced_sommerfeld_coefficient_mJ_per_K2_per_mol_of_atoms": 1.11, "density_g_per_cm3": 7.83, "volume_Å3_per_atom": 34.47, "magnetic_order": "none", "formation_energy_with_spin_orbit_eV_per_atom": -0.165, "band_gap_with_spin_orbit_eV": 0.0, "states_at_fermi_level_with_spin_orbit_per_eV_per_atom": 0.46, "dimensions_of_bonding": 2, "is_polar": false, "nearest_neighbours_Å": {"Bi–Te": 3.07}, "neighbours": {"Bi1": "6 Te at 3.17 Å [BiTe₆ octahedron]", "Bi2": "6 Te (3 at 3.07 and 3 at 3.32 Å) [BiTe₆ octahedron, angles 87 to 97°]", "Te1": "3 Bi at 3.07 Å", "Te2": "6 Bi (3 at 3.17 and 3 at 3.32 Å)"}, "lowest_mixture_of_other_formulas": [{"formula": "Bi2Te3", "space_group": "R-3m", "share_of_atoms": 0.833, "formation_energy_eV_per_atom": -0.268, "structure_is_from": "the Materials Project"}, {"formula": "Bi4Te3", "space_group": "R-3m", "share_of_atoms": 0.167, "formation_energy_eV_per_atom": -0.202, "structure_is_from": "the Materials Project"}], "energy_above_that_mixture_meV_per_atom": 68}, "notes_on_the_results": {"notes": ["DFT reaches this structure both by itself and after a learned potential has taken the relaxation's first steps. No distortion of lower symmetry was looked for, except any that an order of spins or orbitals brings, so the crystal may be unstable against one.", "In a separate calculation of its elastic constants at 0 K, a strain lowered the structure's energy, so it came out mechanically unstable. These values are for it undistorted.", "The strongest bonds, judged by their lengths, form layers, and the shortest contact between those is Te–Te at 3.75 Å.", "No lower state came from starting with parallel or opposed spins."]}, "run_times": {"relaxation_and_ground_state": ["The learned potential PET-MAD, first guess at the structure, which DFT may not use (7 atoms): 10 s on 4 vCPUs (Intel Xeon).", "r²SCAN+rVV10 single point, 5 runs (7 atoms): from 7 s (128 k-points, light settings) to 13 s (128 k-points, spin-polarised, light settings) on 4 vCPUs (AMD EPYC), summing to 51 s.", "r²SCAN+rVV10 single point, 3 runs (14 atoms, 64 k-points, spin-polarised, light settings): 7 to 10 s each on 16 vCPUs (AMD EPYC), summing to 25 s.", "r²SCAN+rVV10 relaxation, 6 runs (7 atoms): from 6 s (169 k-points, 2 steps) to 20 s (169 k-points, spin-polarised, 9 steps) on 16 vCPUs (AMD EPYC), summing to 78 s.", "r²SCAN+rVV10 relaxation (7 atoms, 100 k-points, 4 steps): 14 s on 4 vCPUs (AMD EPYC).", "r²SCAN+rVV10 single point with band energies (7 atoms, 196 k-points, bands at 88 k-points): 8 s on 16 vCPUs (AMD EPYC).", "r²SCAN+rVV10 single point with density of states (7 atoms, 100 k-points, 800-point k-mesh for the density of states): 6 s on 16 vCPUs (AMD EPYC).", "r²SCAN+rVV10+SOC single point with density of states (7 atoms, 100 k-points, 800-point k-mesh for the density of states): 24 s on 16 vCPUs (AMD EPYC).", "Together these used 43 vCPU-minutes."]}}